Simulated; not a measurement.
{"formula": "YCu8Zn4", "space_group": "I4/mmm", "property": "electric field gradients and quadrupole couplings", "method": {"name": "r²SCAN", "program": "dft", "known_error": "In our tests on 74 crystals, 83 quadrupole couplings of various elements lay typically 10% from the measured ones, and within 25% four times in five, though small ones can be far off."}, "notes": ["The gradients are for atoms at rest. Vzz is the tensor's principal value of largest size. A coupling is the size of eQVzz/h, for the isotope's tabulated quadrupole moment Q (Stone, IAEA, INDC(NDS)-0833, 2021). A site's number counts its element's sites in the structure's order."], "caution": "Some of these results are doubtful; see the notes after them.", "structure": {"cell": {"a": 8.535, "c": 4.831}, "sites": [["Y", "2a", 0, 0, 0], ["Cu", "8i", 0.357, 0, 0], ["Cu", "8j", 0.2781, 0.5, 0], ["Zn", "8f", 0.25, 0.25, 0.25]], "relaxed_in": "r²SCAN", "starting_structure": "a calculated one from the Alexandria database"}, "values": {"sites": {"Y": {"Vzz_1e21_V_per_m2": 2.05, "asymmetry": 0.0}, "Cu1": {"Vzz_1e21_V_per_m2": -1.11, "asymmetry": 0.11, "Vzz_axis": "at right angles to c", "isotope": "63Cu", "quadrupole_coupling_size_MHz": 5.9, "highest_NQR_line_MHz": 2.95}, "Cu2": {"Vzz_1e21_V_per_m2": -1.99, "asymmetry": 0.54, "Vzz_axis": "at right angles to c", "isotope": "63Cu", "quadrupole_coupling_size_MHz": 10.6, "highest_NQR_line_MHz": 5.55}, "Zn": {"Vzz_1e21_V_per_m2": -2.16, "asymmetry": 0.01, "isotope": "67Zn", "quadrupole_coupling_size_MHz": 6.37, "highest_NQR_line_MHz": 1.91}}}, "ground_state": {"method": "r²SCAN", "program": "dft", "energy_above_hull_meV_per_atom": 43, "magnetic_order": "none"}, "notes_on_the_results": {"notes": ["At Cu1, a coarser mesh of k-points changes the gradient by 9%.", "By Löwdin's projections, Cu1's d orbitals hold 9.80 electrons, and dxy + dx²−y² − (dxz + dyz)/2 − dz² is 0.00, with z along the axis of Vzz; Cu2's d orbitals hold 9.79 electrons, and dxy + dx²−y² − (dxz + dyz)/2 − dz² is +0.01, with z along the axis of Vzz. These counts move charge from anions to cations, so they compare only between sites with like neighbours, and to about 0.03 electron. A positive imbalance makes Vzz more positive, but uneven p orbitals, which aren't counted, often outweigh it.", "At Y and Zn, a coarser mesh of k-points may change the gradient by up to a quarter, or by 0.04 × 10²¹ V/m² where it is small."]}, "run_times": {"this_property": ["r²SCAN single point with electric field gradients (13 atoms, 1,215 k-points): 27 s on 16 vCPUs (Intel Xeon).", "r²SCAN single point with electric field gradients (13 atoms, 500 k-points): 26 s on 4 vCPUs (Intel Xeon).", "r²SCAN single point (13 atoms, 500 k-points): 31 s on 4 vCPUs (Intel Xeon).", "Together these used 11 vCPU-minutes."]}}